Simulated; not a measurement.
{"formula": "NiCu2Au4", "space_group": "I4/mmm", "property": "electric field gradients and quadrupole couplings", "method": {"name": "r²SCAN", "program": "our DFT code", "known_error": "These runs use's own PAW data, which differ from the ground state's."}, "notes": ["The gradients are for atoms at rest. Vzz is the tensor's principal value of largest size. A coupling is the size of eQVzz/h, for the isotope's tabulated quadrupole moment Q (Stone, IAEA, INDC(NDS)-0833, 2021).", "Spin–orbit coupling is left out, which can move the gradients at and beside Au. In our tests it moved some heavy elements' by next to nothing, and Bi's in Bi₂Se₃ by over half."], "caution": "Some of these results are doubtful; see the notes after them.", "structure": {"cell": {"a": 5.615, "c": 7.004}, "sites": [["Ni", "2a", 0, 0, 0], ["Cu", "4c", 0, 0.5, 0], ["Au", "8f", 0.25, 0.25, 0.25]], "relaxed_in": "r²SCAN", "starting_structure": "a calculated one from the Alexandria database"}, "values": {"sites": {"Ni": {"Vzz_1e21_V_per_m2": 0.62, "asymmetry": 0.0, "isotope": "61Ni", "quadrupole_coupling_size_MHz": 2.43, "highest_NQR_line_MHz": 1.21}, "Cu": {"Vzz_1e21_V_per_m2": 1.55, "asymmetry": 0.22, "isotope": "63Cu", "quadrupole_coupling_size_MHz": 8.24, "highest_NQR_line_MHz": 4.15}, "Au": {"Vzz_1e21_V_per_m2": 16.3, "asymmetry": 0.14, "Vzz_axis": "at 56° to its shortest bond (to Cu)", "isotope": "197Au", "quadrupole_coupling_size_MHz": 216, "highest_NQR_line_MHz": 108}}}, "ground_state": {"method": "r²SCAN", "program": "our DFT code", "energy_above_hull_meV_per_atom": 66, "magnetic_order": "none"}, "notes_on_the_results": {"notes": ["Among the atoms of Au, Vzz lies along 4 different directions.", "By Löwdin's projections in our DFT code, Au's d orbitals hold 9.74 electrons, and dxy + dx²−y² − (dxz + dyz)/2 − dz² is −0.06, with z along the axis of Vzz. These counts move charge from anions to cations, so they compare only between sites with like neighbours, and to about 0.03 electron. A positive imbalance makes Vzz more positive, but uneven p orbitals, which aren't counted, often outweigh it.", "The gradient at Au is less sure than the known error says. Those of linear gold(I) were 11 to 38% too small, and those of square-planar gold(III) up to 1.9 mm/s off, most of all where the measured one is near zero.", "The gradient at Ni is less sure than the known error says. In our repeats of gradients over 0.3 × 10²¹ V/m² that passed our other checks, our DFT code's and VASP's sizes differed by over a quarter at 17 of 48 sites of Ni, against 4% of the sites of most other elements.", "At Ni and Cu, a coarser mesh of k-points may change the gradient by up to a quarter, or by 0.04 × 10²¹ V/m² where it is small."]}, "run_times": {"this_property": ["Our DFT code, r²SCAN single point with electric field gradients (7 atoms, 16×16×16 k-mesh): 86 s on 4 vCPUs (Intel Xeon).", "Our DFT code, r²SCAN single point with electric field gradients on a coarser k-mesh as a check (7 atoms, 12×12×12 k-mesh): 27 s on 4 vCPUs (Intel Xeon).", "Our DFT code, r²SCAN single point (7 atoms, 10×10×10 k-mesh): 35 s on 4 vCPUs (Intel Xeon).", "Together these used 9.9 vCPU-minutes."]}}